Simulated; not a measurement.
{"formula": "Zn2PdF6", "space_group": "P-31m", "property": "lattice thermal conductivity", "of": {"temperature_K": 600}, "method": {"name": "the phonons' Boltzmann equation with three-phonon, four-phonon and isotope scattering but none by spins, and wave-like tunnelling between branches, on forces from r²SCAN", "program": "The DFT code, phono3py 4.13 and FourPhonon 1.3, with our own scripts for the force constants", "known_error": "In our tests near 300 K, some in PBEsol, crystals that were too anharmonic for this method or had imaginary modes came out at 0.3 to 4 times the measured value."}, "notes": ["The crystal is taken as perfectly ordered, and any mixing of its elements on one kind of site, as in a solid solution, would usually lower the conductivity, and greatly if their masses differ widely.", "The forces are those of the antiferromagnetic state that was calculated, at 0 K. Heat that the spins carry is left out, and so is their scattering of phonons. That scattering would lower the lattice's part, above all where the spins are disordered. In our test at 300 K, MnF₂, MnO and MnTe, and NiO and Fe₂O₃ with a U, came out at 0.7 to 1.4 times their measured conductivities, but Cr₂O₃ at 3.4 times.", "Wavevectors q are in the reciprocal axes of the conventional cell.", "The remaining notes are on the crystal's structure and ground state.", "r²SCAN can choose the wrong magnetic order, or give one to a crystal that really has none."], "caution": "Some of these results are doubtful; see the notes after them.", "values": {"conductivity_W_per_m_K": null}, "structure": {"cell": {"a": 5.255, "c": 4.594}, "sites": [["Zn", "2c", "1/3", "2/3", 0], ["Pd", "1b", 0, 0, 0.5], ["F", "6k", 0.3473, 0, 0.234]], "relaxed_in": "r²SCAN", "starting_structure": "a calculated one from the Alexandria database"}, "ground_state": {"method": "r²SCAN", "program": "dft", "energy_above_hull_meV_per_atom": 23, "magnetic_order": "antiferromagnetic"}, "notes_on_the_results": {"notes": ["The conductivity isn't settled, since in displacements as large as thermal motion's at 600 K the cubic forces are 30.2% of the harmonic ones, and we trust force constants of the lattice at rest only up to 30%. Its phonons' widths are on average 6.5% of their frequencies. The fitted force constants give no imaginary phonon.", "The solution itself came to 3.06 W/(m K), as a mean over directions. That and the figures below may be far off, and count as no values. In our tests, crystals that were too anharmonic mostly came out at 0.4 to 0.9 times their measured conductivities, but CuI at 4 times. The force constants were fitted to the forces in 52 randomly displaced supercells, with Born charges found by perturbation theory with PBEsol+U, on the crystal as relaxed in that, with a U of 3.5 eV on Pd.", "By direction, the solution came to 3.23 W/(m K) in the plane of a and b, and 2.73 along c.", "The heat capacity is 3.27 MJ/(m³ K). In displacements as large as classical thermal motion's, the cubic forces are 30% of the harmonic ones. The strongest bonds set that figure, which says little of a loosely held atom. Over all the modes, most of which carry little heat, the phonons' widths are on average 6.5% of their frequencies. Four-phonon collisions make 15% of the scattering of those that carry the heat.", "Half of the heat is carried by phonons below 55 cm⁻¹, and nine tenths below 155, in a spectrum that reaches 484. Half is carried by free paths of over 14 nm, in modes that hold 0.97% of the heat capacity. Half is carried by phonons that are faster than 2.4 km/s, and half by those that live longer than 5.0 ps. These medians follow whichever modes still carry the heat, so more scattering can raise them.", "By frequency, in steps of 25 cm⁻¹ from zero, the shares of the heat are 13, 29, 26, 9, 7, 5, 3, 1 and 1%, with 5% above 225. By branch, counted from the lowest at each wavevector, the first 6 carry 31, 25, 20, 6, 3 and 2%, and the other 21 together 13%.", "These are the 8 modes with the largest shares of the heat on this mesh of 1,331 wavevectors, each with its number of equivalent wavevectors, its frequency, speed and lifetime, and their joint share: branch 3 at q = (1/11, 0, 0), ×6, 36 cm⁻¹, 5.4 km/s, 16 ps, 5.3%; branch 1 at q = (1/11, 0, 1/11), ×12, 19 cm⁻¹, 2.1 km/s, 47 ps, 4.3%; branch 2 at q = (1/11, 0, 1/11), ×12, 26 cm⁻¹, 3.1 km/s, 19 ps, 4.0%; branch 3 at q = (1/11, 0, 1/11), ×12, 50 cm⁻¹, 5.2 km/s, 6.7 ps, 3.8%; branch 1 at q = (1/11, 0, 0), ×6, 15 cm⁻¹, 2.3 km/s, 53 ps, 3.1%; branch 2 at q = (1/11, 0, 0), ×6, 21 cm⁻¹, 3.1 km/s, 27 ps, 3.0%; branch 3 at q = (0, 0, 1/11), ×2, 28 cm⁻¹, 4.2 km/s, 25 ps, 1.9%; branch 1 at q = (1/11, 0, 2/11), ×12, 32 cm⁻¹, 2.7 km/s, 14 ps, 1.6%. The modes nearest Γ also stand for the longer waves that the mesh misses, so their shares, and those of the lowest frequencies, depend on the mesh. The four-phonon rates are sampled at random, so the lifetime and share of a mode that is scattered mostly that way can be far off.", "It would be 16% higher without four-phonon scattering, the same with one isotope of each element, and the same by relaxation times, which treat every collision as resisting the flow. Tunnelling between modes gives 16% of it, or 0.48 W/(m K), which is left out of the shares of the heat above. Our own correction for the longest sound waves, which phono3py's mesh samples poorly, gives 10% of the conductivity. In grains of 100 nm, whose walls scatter every phonon, it is 2.51 W/(m K), or 82% as much. That includes 0.48 W/(m K) of tunnelling, which was calculated again with the walls' scattering added to the modes' widths. Of the heat in those grains, tunnelling aside, half is carried below 66 cm⁻¹ and nine tenths below 173, and the lowest three branches carry 70%. With tunnelling, the conductivity within such a grain is 2.65 W/(m K) along a, 2.65 along b and 2.23 along c. Tunnelling isn't calculated again for the mean values without four-phonon scattering and with one isotope of each element, but is held at 0.48 W/(m K).", "By the fitted force constants, the lowest optical mode at Γ is 86 cm⁻¹, moving the atoms mostly along c, with 88% of its kinetic energy on Zn and 12% on F; and the lowest mode of the waves that double the cell, at L, is 65 cm⁻¹, with 42% of its kinetic energy on Pd, 42% on Zn and 16% on F. A mode can be low because its atoms are heavy, so these shares needn't show which atom is held most loosely.", "At 600 K its phonons are strongly damped. Heat then also shifts their frequencies, which is left out, and can change the value by a third or more.", "A separate calculation of its harmonic spectrum, by frozen waves, found no imaginary mode at its own wavevectors.", "The remaining notes are on the crystal's structure and ground state.", "Without a U, the gap in r²SCAN of a compound with moments on an open d shell can be several times too narrow."]}, "run_times": {"this_property": ["Drawing of randomly displaced supercells: 2 s on 4 vCPUs (AMD EPYC).", "r²SCAN single point, 56 runs (spin-polarised): from 10 s (54 atoms, 6 k-points) to 55 s (90 atoms, 4 k-points) on 16 vCPUs, summing to 22 min.", "PBEsol+U single point, 2 runs (18 atoms, spin-polarised): 9 s (48 k-points) and 16 s (196 k-points) on 4 vCPUs (AMD EPYC).", "PBEsol+U relaxation (18 atoms, 48 k-points, spin-polarised, 4 steps): 12 s on 4 vCPUs (AMD EPYC).", "PBEsol+U single point with band energies, 2 runs (18 atoms, 196 k-points, spin-polarised): 11 s (bands at 33 k-points) and 13 s (bands at 52 k-points) on 16 vCPUs.", "PBEsol+U single point with band energies (18 atoms, 196 k-points, bands at 12 k-points, spin-polarised): 17 s on 4 vCPUs (AMD EPYC).", "PBEsol+U DFPT permittivity and Born charges with their ground state (18 atoms, 75 k-points, further k-points of its own for the field's response, spin-polarised): 15 s on 16 vCPUs (AMD EPYC).", "phono3py and FourPhonon, phonon Boltzmann transport with three-phonon scattering and randomly sampled four-phonon processes, after a fit of force constants to given forces (9 atoms, 1,331 three-phonon q-points): 6.8 min on 16 vCPUs (AMD EPYC).", "Together these used 7.9 vCPU-hours."]}}